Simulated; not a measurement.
{"formula": "K2PS5", "space_group": "P-1", "property": "band gap under pressure", "method": {"name": "r²SCAN+rVV10, from cells of slightly less and more volume with the shape and atoms relaxed, at 0 K", "program": "dft", "known_error": "In our tests of r²SCAN on nine mostly stiff crystals without moments, the gap's dE/d ln V was on average 1.0 eV from the measured one and its dE/dP 7 meV per GPa, though a soft crystal's error per GPa can be many times that."}, "notes": ["The remaining notes are on the crystal's structure and ground state.", "The gap in r²SCAN+rVV10 is typically 20 to 30% too narrow, by our tests."], "caution": "Some of these results are doubtful; see the notes after them.", "values": {"gap_slope_with_pressure_meV_per_GPa": -55.7, "gap_slope_with_log_volume_eV": 0.99, "least_direct_gap_slope_with_log_volume_eV": 0.99, "hydrostatic_bulk_modulus_GPa": 17.7}, "structure": {"cell": {"a": 6.747, "b": 6.804, "c": 9.197, "alpha": 88.17, "beta": 87.66, "gamma": 84.27}, "sites": [["K", "2i", 0.2034, 0.361, 0.3719], ["K", "2i", 0.2361, 0.7808, 0.9798], ["P", "2i", 0.2325, 0.3011, 0.7887], ["S", "2i", 0.0016, 0.1851, 0.7059], ["S", "2i", 0.2408, 0.2896, 0.0085], ["S", "2i", 0.2946, 0.5523, 0.6851], ["S", "2i", 0.4067, 0.905, 0.4475], ["S", "2i", 0.4919, 0.0839, 0.7618]], "relaxed_in": "r²SCAN+rVV10", "starting_structure": "a guess, made by putting other elements into another crystal's structure, and relaxing or resizing it with learned potentials"}, "ground_state": {"method": "r²SCAN+rVV10", "program": "dft", "energy_above_hull_meV_per_atom": 0, "band_gap_eV": 2.32, "magnetic_order": "none"}, "notes_on_the_results": {"notes": ["With 2% less and more volume (steps of 0.02 in ln V), and the shape and atoms relaxed, the pressure changes by +0.38 and −0.33 GPa, which is a bulk modulus of 17.7 GPa. Each 1% of volume changes a by 0.26%, b by 0.50% and c by 0.25%, and the angles too.", "The r²SCAN+rVV10 gap changes by −20 meV when squeezed and by +19 meV when stretched, so dE/d ln V is 0.99 eV and dE/dP is −55.7 meV per GPa.", "The gap stays direct, so the least direct gap has nearly the same slope.", "A slope of under 1 eV in the volume is within the method's error, so even its sign is unsure."]}, "run_times": {"this_property": ["r²SCAN+rVV10 relaxation in a fixed cell, 11 runs (16 atoms, 96 k-points): from 12 s (4 steps) to 76 s (9 steps) on 16 vCPUs, summing to 6.9 min.", "r²SCAN+rVV10 single point with band energies, 3 runs (16 atoms, 24 k-points, bands at 67 k-points): 5 to 14 s each on 16 vCPUs, summing to 25 s.", "Together these used 1.9 vCPU-hours."]}}